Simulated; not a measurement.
{"material": "amorphous As₂₄Te₇₆", "family": "selector and phase-change alloys", "design": {"base": "Te", "second": "As", "second_percent": 24, "third": null, "third_percent": 0, "fourth": null, "fourth_percent": 0}, "nominal_atomic_percent": {"As": 24.0, "Te": 76.0}, "method": "One cell of this glass. A learned potential (a NEP) made a melt of about 100 atoms at 1400 K. The DFT code then cooled it on r²SCAN+rVV10's own forces, from 1200 to 300 K at 14 K/ps under 0.3 GPa, at Γ, with large-core PAW datasets, a cutoff of 300 eV, a smearing of 0.15 eV, steps of 12 fs and a loose convergence of the electrons. It then relaxed the atoms and the volume at 0 K, with its usual datasets. One cell's values scatter about the glass's. The load was chosen to bring six trial glasses near their measured densities when a learned potential cooled them. So fast a quench leaves more disorder than a real glass has, and the composition may really crystallise or unmix. The DFT code calculated the cells in r²SCAN+rVV10 at Γ, without spin. A cell counts as relaxed if no force is over 0.15 eV/Å. A learned potential proposes how the ions follow a strain or a field, and directions in which it slides are pinned. That can leave one cell's modulus a fifth too high. The moduli are Voigt's averages, an upper bound. Neighbours are counted within 0.4 Å of the sum of their covalent radii but not across four-membered rings, and their means are over the atoms. The mean bond length averages each kind of bond's median. The formation energy is from the elements' crystals, in the same build and at the same cutoff but on their own k-meshes, with no correction. The electrons' responses are plain r²SCAN's. ε∞ and the Born charges are by perturbation theory, on a shifted 2×2×2 mesh. The spectrum is the DFT code's, of independent electrons on a 2×2×2 mesh, with the empty bands raised by HSE06's shift. Tauc's line is fitted where α is 100,000 to 400,000 per cm. The index is at 1550 nm, from that spectrum alone. The index leaves out the defects' absorption, below the Tauc gap or under 0.25 eV in r²SCAN. From that cut up to the foot of the range of Tauc's fit, or to 0.2 eV above the cut if that is higher, ε₂ is capped by a curve of Tauc's form, (1 − cut/E)², which is scaled to meet the spectrum there, so that ε₂ falls to zero with no step. That shape is a choice. The cut, and the share of ε₂ that the cap keeps, are the whole glass's. A nearly gapless cell's index can be a fifth from the others'. In plain r²SCAN this cell's gap is 0.71 eV at Γ, but 0.56 eV on the spectrum's mesh, so a gap at Γ overstates its band gap.", "check_against_measurements": "None of these values has been checked against measurements.", "atoms_in_the_cell": {"As": 24, "Te": 76}, "density_g_per_cm3": 5.402, "youngs_modulus_gpa": null, "mean_coordination": 2.32, "mean_bond_length_angstrom": 2.711, "formation_energy_ev_per_atom": 0.118, "static_dielectric_constant": 24.77, "refractive_index": 4.263, "tauc_gap_ev": 0.741, "bulk_modulus_gpa": null, "shear_modulus_gpa": null, "electronic_dielectric_constant": 16.003, "hse06_gap_between_levels_at_gamma_ev": 1.045, "failures": [], "structure_relaxed_by_dft": {"cubic_cell_side_angstrom": 15.231, "positions_angstrom": {"As": [[1.718, 8.961, 4.591], [4.492, 1.252, 0.178], [14.674, 13.659, 8.642], [3.705, 5.017, 12.444], [3.456, 8.08, 1.07], [9.771, 10.713, 8.925], [11.291, 4.866, 6.2], [9.768, 10.816, 11.438], [9.731, 8.635, 4.651], [4.394, 14.059, 0.63], [8.365, 3.694, 4.827], [1.746, 11.354, 3.98], [2.12, 11.098, 10.204], [5.538, 5.727, 3.688], [6.601, 12.128, 11.178], [0.629, 4.416, 12.417], [3.291, 13.142, 9.289], [6.259, 3.314, 3.648], [4.25, 5.223, 7.117], [6.14, 11.254, 8.879], [8.701, 1.541, 0.619], [7.993, 2.394, 12.074], [8.21, 12.582, 8.394], [0.793, 2.07, 6.98]], "Te": [[12.232, 5.236, 8.62], [14.286, 2.82, 9.488], [5.555, 4.944, 10.59], [6.542, 10.537, 1.421], [6.383, 14.459, 2.387], [3.0, 7.52, 12.362], [0.986, 5.915, 9.045], [10.15, 0.489, 6.646], [5.778, 2.197, 10.528], [12.223, 13.655, 1.234], [9.239, 1.257, 4.175], [2.222, 10.669, 14.756], [2.19, 0.219, 5.421], [7.844, 3.841, 1.591], [5.983, 7.959, 0.297], [12.894, 0.439, 9.21], [5.238, 4.896, 14.636], [13.446, 8.871, 7.779], [7.23, 8.875, 9.227], [12.533, 6.76, 4.793], [6.897, 8.379, 12.021], [4.749, 0.839, 6.355], [8.693, 7.163, 2.648], [0.01, 3.881, 5.225], [9.703, 3.509, 10.436], [10.191, 13.958, 14.468], [14.137, 4.402, 1.278], [7.348, 9.517, 5.557], [9.682, 6.081, 11.58], [1.24, 12.973, 13.552], [9.188, 0.05, 11.484], [5.061, 10.428, 12.408], [3.068, 5.433, 1.079], [3.11, 11.613, 6.283], [11.47, 12.805, 11.521], [12.506, 10.088, 14.081], [11.246, 5.973, 2.496], [10.124, 3.061, 14.212], [3.196, 7.388, 8.206], [15.122, 11.85, 11.417], [4.83, 14.049, 11.236], [10.889, 10.425, 3.112], [6.772, 0.46, 14.317], [11.649, 8.972, 11.721], [7.787, 0.863, 8.005], [8.52, 10.988, 14.826], [0.443, 6.822, 13.481], [5.412, 13.711, 4.88], [13.934, 0.28, 0.0], [3.196, 5.049, 4.74], [2.992, 1.304, 13.248], [8.535, 5.601, 14.035], [0.208, 8.181, 2.533], [10.946, 7.757, 8.407], [4.134, 8.861, 3.517], [12.853, 2.06, 1.912], [0.074, 10.629, 1.336], [7.557, 3.599, 7.326], [14.156, 14.277, 6.083], [1.557, 15.105, 9.442], [11.196, 11.205, 5.905], [2.935, 3.071, 8.18], [11.748, 12.566, 8.713], [14.464, 11.881, 4.705], [10.404, 9.026, 0.422], [12.742, 5.714, 14.465], [13.273, 4.038, 12.126], [0.872, 10.913, 7.862], [2.033, 14.109, 1.762], [1.85, 1.374, 2.885], [14.699, 7.945, 10.103], [11.592, 0.691, 13.038], [1.005, 2.727, 14.592], [6.709, 6.561, 5.93], [12.702, 2.82, 5.305], [8.594, 12.295, 5.781]]}}, "notes_on_the_results": {"why_null": "Values of youngs_modulus_gpa, bulk_modulus_gpa and shear_modulus_gpa that aren't known to be sound are left out."}, "run_times": ["melt and quench on a learned NEP in LAMMPS, and an anneal on PET-MAD-S 1.6, of which only 4 hot melts are used here, 6 runs (100 atoms): 1,026 to 1,107 s each on 4 vCPUs (AMD EPYC).", "r²SCAN+rVV10 dynamics in the DFT code, for one of a quench's four stages, 16 runs (100 atoms): 150 to 212 s each on one H200.", "r²SCAN+rVV10 relaxation, 4 runs (100 atoms): 163 to 483 s each on 8 vCPUs (AMD EPYC).", "r²SCAN optical spectrum and HSE06 levels in the DFT code, 4 runs (100 atoms): 212 to 269 s each on 16 vCPUs (AMD EPYC, Intel Xeon).", "r²SCAN+rVV10 elastic constants in the DFT code, with the ions' moves proposed by the learned potential PET-MAD-S 1.6, 4 runs (100 atoms): 321 to 893 s each on 16 vCPUs (AMD EPYC, Intel Xeon).", "r²SCAN response to a field in the DFT code, 4 runs (100 atoms): 413 to 1,176 s each on 16 vCPUs (AMD EPYC, Intel Xeon).", "r²SCAN+rVV10 force constants in the DFT code, along moves proposed by the learned potential PET-MAD-S 1.6, 4 runs (100 atoms): 145 to 242 s each on 16 vCPUs (Intel Xeon)."]}